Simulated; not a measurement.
{"formula": "Na3Ce5Cl18", "space_group": "P-6", "property": "orbital make-up of the electronic states", "method": {"name": "r²SCAN+U (U = 1 eV on Ce), with Löwdin's projections of the states", "program": "dft", "known_error": "We haven't tested it with a U on an f shell, and without a U another choice of orbitals often changes a share by 10 to 60% of itself, and typically moves a centre by 0.1 eV, or by 0.3 for an early metal's d and 0.7 for a metal's p."}, "notes": ["The DFT code projects the states on free atoms' orbitals, made orthogonal by Löwdin's method, and our own script averages over energy, so counts and shares are approximate.", "A shell's centre is the mean energy of the middle 80% of its filled states, over all its element's atoms, and its marks are the means around their 10% and 90% points. Its count includes its share of the bonds, so a formally empty shell has one too.", "Energies are from the valence-band top, and states are counted down to −12 eV, or −17 for Ce 5d and Cl 3p. A shell may have gaps between its marks, so its centre is a mean and needn't be a level. Weight in a distant band can pull a mark far out, and the centre too.", "The U lowers the filled states of the shell that it acts on and raises the empty ones, so these figures depend on its size.", "The shares of the highest filled and the lowest empty state are means over any states that are degenerate with them. Those within 0.3 eV can differ, since a flatter band nearby can outweigh that state.", "Most metals' empty p shells aren't projected on, so their neighbours' counts and shares take in part of that weight.", "The d shell of Ce is wide enough to take in part of the neighbours' states, so its weight in the filled states can be too high.", "These states are calculated without spin–orbit coupling, which would split Ce 4f.", "The remaining notes are on the crystal's structure and ground state.", "In our tests on UO₂, CeO₂ and CeF₃, the gap in r²SCAN+U was about 1 to 3 eV too narrow (against the measured gaps in Chen and Kaltsoyannis, J. Phys. Chem. C 126, 11426, 2022; Lukens et al., Chemical Science, 2023; and Itoh et al., Journal of Luminescence, 2009).", "r²SCAN+U can choose the wrong magnetic order, or give one to a crystal that really has none."], "caution": "The crystal's structure or ground state is in some doubt; see the notes after the results.", "values": {"filled_shells": {"Ce 5d": {"electrons_per_atom": 1.5, "centre_eV": null, "lower_mark_eV": null, "upper_mark_eV": -2.3}, "Ce 4f": {"electrons_per_atom": 1.2, "centre_eV": -0.27, "lower_mark_eV": -2.2, "upper_mark_eV": 0.0}, "Cl 3p": {"electrons_per_atom": 5.4, "centre_eV": -2.85, "lower_mark_eV": -4.2, "upper_mark_eV": -1.7}}, "shares_within_0.3_eV_of_the_valence_band_top_percent": {"Ce 4f": 98, "Cl 3p": 2}, "shares_within_0.3_eV_of_the_conduction_band_bottom_percent": {"Ce 4f": 98, "Cl 3p": 1, "Ce 5d": 1}, "shares_of_the_highest_filled_state_percent": {"Ce 4f": 98, "Cl 3p": 2}, "shares_of_the_lowest_empty_state_percent": {"Ce 4f": 99, "Cl 3p": 1}, "other_spins_edge_below_the_valence_band_top_eV": 0.31, "other_spins_edge_above_the_conduction_band_bottom_eV": 0.2, "top_and_bottom_have_opposite_spins": true}, "structure": {"cell": {"a": 7.614, "c": 12.89}, "sites": [["Na", "1a", 0, 0, 0], ["Na", "2h", "1/3", "2/3", 0.2367], ["Ce", "1f", "2/3", "1/3", 0.5], ["Ce", "2g", 0, 0, 0.3304], ["Ce", "2i", "2/3", "1/3", 0.1584], ["Cl", "3j", 0.4272, 0.0578, 0], ["Cl", "3k", 0.0257, 0.7527, 0.5], ["Cl", "6l", 0.0286, 0.7476, 0.1744], ["Cl", "6l", 0.4209, 0.0545, 0.3358]], "relaxed_in": "r²SCAN+U (U = 1 eV on Ce)", "starting_structure": "a calculated one from the Materials Project"}, "ground_state": {"method": "r²SCAN+U", "program": "dft", "energy_above_hull_meV_per_atom": 8, "magnetic_order": "ferrimagnetic", "kind_of_order_is_decided_in_this_method": false}, "notes_on_the_results": {"notes": ["Part of Ce 5d lies far down, among the s bands, which pull its lower mark down to −14.9 eV, and can pull its centre too, which comes out at −4.87 eV, so neither is given as a value.", "The remaining notes are on the crystal's structure and ground state.", "The crystal's relaxation moved far from the starting structure.", "The magnetic order is undecided, since the lowest states are too close to rank with confidence.", "The electrons with a U may settle in several states, and this is the lowest that a search found in this cell."]}, "run_times": {"this_property": ["r²SCAN+U single point with density of states (26 atoms, 48 k-points, 405-point k-mesh for the density of states, spin-polarised): 10 min on 16 vCPUs (Intel Xeon)."]}}